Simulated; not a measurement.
{"formula": "ZrAu2Zn8", "space_group": "Immm", "property": "relaxed structure and formation energy", "method": {"name": "r²SCAN", "program": "dft", "known_error": "On alloys and other crystals with few anions or none in our tests, it missed measured formation enthalpies by 0.05 eV per atom and volumes by 1.5% on average. Its competing phases and elements may have used any of our builds. Put on one zero, their energies agreed within 0.13 meV per atom in nine of ten, but about one magnetic run in fifty ended in another state."}, "notes": ["A learned potential took the relaxation's first steps, and DFT finished it. No distortion of lower symmetry was looked for, except any that an order of spins or orbitals brings, so the crystal may be unstable against one.", "The values with spin–orbit coupling rest on a further run, with no atom moved. All the others leave it out.", "The hull is built from a list of measured and predicted phases of these elements, in the same method. Most of those were relaxed by a learned potential and then loosely by DFT, which in a few left the potential's cell as it was.", "In our tests the cohesive energies of 22 transition metals missed by 0.4 eV per atom on average, and a compound carries its elements' errors in proportion.", "The states at the Fermi level are averaged over about 0.1 eV.", "A label such as Zn1 counts that element's sites, in the structure's order.", "The formation energy is relative to ω-Zr (lower in r²SCAN than its usual form), fcc Au and hcp Zn.", "Our list of phases has no other structure of this formula, so none was compared."], "values": {"formation_energy_eV_per_atom": -0.171, "energy_above_hull_meV_per_atom": 75, "cohesive_energy_eV_per_atom": 2.38, "band_gap_eV": 0.0, "states_at_fermi_level_per_eV_per_atom": 0.26, "unenhanced_sommerfeld_coefficient_mJ_per_K2_per_mol_of_atoms": 0.62, "density_g_per_cm3": 9.45, "volume_Å3_per_atom": 16.11, "magnetic_order": "none", "formation_energy_with_spin_orbit_eV_per_atom": -0.179, "band_gap_with_spin_orbit_eV": 0.0, "states_at_fermi_level_with_spin_orbit_per_eV_per_atom": 0.26, "dimensions_of_bonding": 3, "is_polar": false, "nearest_neighbours_Å": {"Zn–Zn": 2.58, "Au–Zn": 2.67, "Zr–Zn": 2.77}, "neighbours": {"Zr": "10 Zn (4 at 2.77, 4 at 2.84 and 2 at 3.09 Å) and 4 Au at 3.05 Å", "Au": "8 Zn (4 at 2.67, 2 at 2.74 and 2 at 2.84 Å), 2 Zr at 3.05 Å and 1 Au at 3.12 Å", "Zn1": "8 Zn (2 at 2.58, 4 at 2.73 and 2 at 2.87 Å), 2 Au at 2.84 Å and 1 Zr at 3.09 Å", "Zn2": "8 Zn (4 at 2.58 and 4 at 3.26 Å), 2 Au at 2.74 Å and 2 Zr at 2.84 Å", "Zn3": "8 Zn at 2.58 to 3.26 Å, 2 Au at 2.67 Å and 1 Zr at 2.77 Å"}, "lowest_mixture_of_other_formulas": [{"formula": "AuZn3", "space_group": "Pm-3n", "share_of_atoms": 0.436, "formation_energy_eV_per_atom": -0.18, "structure_is_from": "the Materials Project"}, {"formula": "Zr2AuZn16", "space_group": "R3m", "share_of_atoms": 0.345, "formation_energy_eV_per_atom": -0.216, "structure_is_from": "Alexandria"}, {"formula": "ZrAuZn2", "space_group": "Cmcm", "share_of_atoms": 0.218, "formation_energy_eV_per_atom": -0.426, "structure_is_from": "Alexandria"}], "energy_above_that_mixture_meV_per_atom": 75}, "structure": {"cell": {"a": 4.439, "b": 7.305, "c": 10.93}, "sites": [["Zr", "2a", 0, 0, 0], ["Au", "4h", 0, 0.2136, 0.5], ["Zn", "4i", 0, 0, 0.2824], ["Zn", "4j", 0.5, 0, 0.1624], ["Zn", "8l", 0, 0.3232, 0.1331]], "relaxed_in": "r²SCAN", "before_relaxation": {"source": "a calculated one from the Alexandria database", "space_group": "Immm", "cell": {"a": 4.492, "b": 7.356, "c": 11.117}, "sites": [["Zr", "2a", 0, 0, 0], ["Au", "4h", 0, 0.2104, 0.5], ["Zn", "4i", 0, 0, 0.2806], ["Zn", "4j", 0.5, 0, 0.16], ["Zn", "8l", 0, 0.3213, 0.135]]}}, "notes_on_the_results": {"notes": ["No lower state came from starting with parallel or opposed spins."]}, "run_times": {"relaxation_and_ground_state": ["The learned potential PET-MAD, first guess at the structure, which DFT may not use (11 atoms): 10 s on 4 vCPUs (AMD EPYC).", "r²SCAN single point, 8 runs (11 atoms): from 9 s (192 k-points, light settings) to 23 s (540 k-points) on 4 vCPUs (AMD EPYC), summing to 1.9 min.", "r²SCAN single point, 4 runs (22 atoms, spin-polarised, light settings): from 14 s to 20 s (both of those: 96 k-points) on 16 vCPUs (AMD EPYC), summing to 72 s.", "r²SCAN relaxation, 2 runs (11 atoms, 5 steps): 11 s (288 k-points) and 22 s (540 k-points) on 16 vCPUs (AMD EPYC).", "r²SCAN single point with band energies (11 atoms, 288 k-points, bands at 228 k-points): 14 s on 16 vCPUs (AMD EPYC).", "r²SCAN single point with density of states (11 atoms, 128 k-points, 1,024-point k-mesh for the density of states): 11 s on 16 vCPUs (AMD EPYC).", "r²SCAN+SOC single point with density of states (11 atoms, 128 k-points, 1,024-point k-mesh for the density of states): 30 s on 16 vCPUs (AMD EPYC).", "Together these used 51 vCPU-minutes."]}}